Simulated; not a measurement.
{"formula": "Mo3S4", "space_group": "P-1", "property": "pair of antisites", "of": {"defect": "Mo and S on each other's sites", "ends_as": "another defect, in which an exchanged atom lies far from the site that it was given", "charge": 0}, "method": {"name": "r²SCAN supercell, relaxed in a fixed cell", "program": "dft", "known_error": "It wasn't checked against measurement; in our tests larger cells changed it by up to 0.52 eV, and may change it by more where the two atoms aren't neighbours or leave their sites."}, "notes": ["Those differ slightly, which adds to the error of any difference between the runs, and can by itself fail a check.", "Two nearby atoms of unlike elements, from among Mo and S, were exchanged in an antiferromagnetic supercell of 56 atoms that repeats every 10.3 Å, and all atoms were relaxed in the fixed cell.", "An element's sites are numbered in the order in which the structure lists them.", "The remaining notes are on the crystal's structure and ground state.", "The measured crystal that matches it was made under high pressure, and may be only metastable at normal pressure.", "A real form can lie above another if it is made at high pressure or temperature. DFT can also misrank two forms, as r²SCAN puts rutile above anatase, and hcp Co above bcc."], "caution": "The crystal's structure or ground state is in some doubt; see the notes after the results.", "values": {"energy_to_exchange_two_nearby_atoms_eV": 4.12}, "structure": {"cell": {"a": 6.394, "b": 6.653, "c": 6.833, "alpha": 104.18, "beta": 117.53, "gamma": 103.95}, "sites": [["Mo", "2i", 0.0155, 0.0136, 0.3074], ["Mo", "2i", 0.2876, 0.5017, 0.0057], ["Mo", "2i", 0.4428, 0.9815, 0.6766], ["S", "2i", 0.0115, 0.705, 0.4301], ["S", "2i", 0.0579, 0.7689, 0.9769], ["S", "2i", 0.4475, 0.2143, 0.0324], ["S", "2i", 0.4622, 0.2788, 0.5464]], "relaxed_in": "r²SCAN", "starting_structure": "a measured one from the Crystallography Open Database"}, "ground_state": {"method": "r²SCAN", "program": "dft", "energy_above_hull_meV_per_atom": 74, "magnetic_order": "antiferromagnetic"}, "notes_on_the_results": {"notes": ["The cheapest pair that stays exchanged is Mo2–S1 (2.42 Å), whose exchange takes 4.12 eV.", "The exchanged S ends 1.3 Å from the site that it was given, so the energy is that of what the swap turns into, and not of a plain pair of antisites. The distances that shorten by 0.4 Å or more, to under 3.6 Å, are 1 Mo–Mo from 3.41 to 2.85 Å, 2 Mo–S from 3.09 to 2.43 Å, 1 Mo–Mo from 4.21 to 3.03 Å, 2 Mo–S from 3.50 to 2.61 Å, 1 Mo–S from 3.77 to 3.23 Å, 1 Mo–S from 4.28 to 3.32 Å and 2 more, which may include new bonds. In all, 1 S and 1 Mo move by 1.1 to 1.3 Å.", "It has a net moment of 1.17 μB.", "A learned potential (PET-OMat) gave DFT its first guesses, and found no other low minimum by pushing the atoms around this pair, leaving aside any in which it goes back. Also relaxed: Mo3–S1 (3.88 Å), 1.64 eV higher; Mo2–S2 (2.55 Å), 1.74 eV higher; Mo2–S4 (3.88 Å), 1.98 eV higher; Mo2–S2 (4.90 Å) from a pushed guess, 1.99 eV higher; Mo2–S4 (4.31 Å) from its first guess, 2.16 eV higher; Mo2–S3 (4.54 Å) from a pushed guess, 2.16 eV higher; Mo3–S1 (4.08 Å) from its first guess, 2.17 eV higher; Mo2–S4 (4.09 Å) from a pushed guess, 2.19 eV higher; Mo3–S4 (4.95 Å), 2.23 eV higher; Mo2–S4 (4.09 Å) from its first guess, 2.24 eV higher; Mo2–S4 (4.31 Å) from a pushed guess, 2.36 eV higher; Mo2–S2 (4.93 Å), 2.60 eV higher; and 5 more. Part of that comparison is only on the relaxation's coarser k-points. Mo3–S2 (2.66 Å), Mo3–S4 (2.40 Å), Mo3–S1 (2.36 Å), Mo1–S4 (2.41 Å), Mo3–S4 (2.36 Å), Mo2–S4 (2.49 Å), Mo1–S1 (2.36 Å), Mo2–S3 (2.37 Å), Mo1–S1 (2.40 Å) and Mo2–S3 (2.38 Å) don't count, since on relaxing one of the two atoms goes back to its own site. But the exchange of Mo3–S2 (2.66 Å) then leaves another defect, with an atom of Mo 2.7 Å from the nearest Mo site. That takes only about 2.9 eV, on the relaxation's k-points and with no further check, so the crystal may disorder more easily than its swap suggests. Further pairs were relaxed only with that potential, which puts Mo3–S3 (2.56 Å), Mo1–S3 (2.49 Å), Mo1–S2 (2.64 Å) and 9 more higher, though it can misrank them. The relaxation kept any symmetry that the pair has, which may be all that stops its atoms from going back.", "The remaining notes are on the crystal's structure and ground state.", "Another structure of this formula, a measured one (COD 1539033) in space group R-3, lies 23 meV per atom below the crystal.", "DFT often gives a metal weak moments that the real one lacks, so this one's may not be real."]}, "run_times": {"this_property": ["The learned potential PET-OMat, relaxations of a supercell with an antisite pair, 2 runs (56 atoms): 55 s (18 defect positions) and 72 s (17 defect positions) on 16 vCPUs.", "r²SCAN relaxation in a fixed cell, 4 runs (56 atoms, 3×3×3 k-mesh, spin-polarised): from 4.6 min (5 steps) to 10 min (10 steps) on 16 vCPUs (AMD EPYC), summing to 30 min.", "r²SCAN single point, 16 runs (spin-polarised): from 16 s (28 atoms, 54 k-points) to 4.8 min (56 atoms, 3×3×3 k-mesh) on 16 vCPUs (AMD EPYC), summing to 40 min.", "r²SCAN relaxation in a fixed cell, 8 runs (56 atoms, 3×3×3 k-mesh, spin-polarised): from 27 min (7 steps) to 3.8 h (16 steps) on 16 vCPUs (AMD EPYC), summing to 13 h.", "r²SCAN relaxation in a fixed cell, 5 runs (56 atoms, 3×3×3 k-mesh, spin-polarised): from 1.8 h (14 steps) to 4.3 h (27 steps) on 32 vCPUs, summing to 15 h.", "r²SCAN relaxation in a fixed cell, with its SCF unconverged, 5 runs (56 atoms, 3×3×3 k-mesh, spin-polarised): from 44 min (3 steps) to 3.0 h (13 steps) on 16 vCPUs (AMD EPYC), summing to 8.0 h.", "r²SCAN single point, 46 runs (56 atoms, spin-polarised): from 60 s (3×3×3 k-mesh) to 10 min (180 k-points) on 16 vCPUs (AMD EPYC), summing to 2.1 h.", "r²SCAN relaxation in a fixed cell, 16 runs (56 atoms, 3×3×3 k-mesh, spin-polarised): from 2.7 min (7 steps) to 12 min (15 steps) on 16 vCPUs (AMD EPYC), summing to 96 min.", "Together these used 907 vCPU-hours.", "Its runs, timed or not, include those on the perfect crystal."]}}